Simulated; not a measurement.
{"material": "amorphous La₅₇Hf₄₃ oxide", "nominal_atomic_percent": {"Hf": 15.84, "La": 20.99, "O": 63.17}, "how_its_cells_were_made": "The learned potential PET-MAD-S 1.6 cooled 6 melts of about 101 atoms (starting temperature 4400 to 4500 K) at 97 to 98 K/ps, with its pressure corrected to DFT's, to 45% of their starting temperature, and then to 300 K in a few ps. VASP, in r²SCAN+rVV10 without spin, then relaxed each glass's atoms and volume at 0 K. Springs kept the hot anions from pairing. So fast a quench leaves more disorder than a real glass has, and the composition may really crystallise or unmix.", "cell": "Number 1 of 6. One cell's values scatter about the glass's.", "atoms_in_the_cell": {"Hf": 16, "La": 22, "O": 65}, "structure": {"method": "A learned potential's quench, last relaxed in r²SCAN+rVV10 by our DFT code.", "cubic_cell_side_angstrom": 11.603, "positions_angstrom": {"Hf": [[8.61, 10.65, 10.11], [8.85, 7.2, 0.39], [2.81, 1.81, 9.29], [3.94, 1.39, 0.88], [5.65, 6.29, 7.23], [8.85, 9.31, 3.78], [2.51, 6.34, 4.96], [2.93, 9.91, 2.79], [6.97, 5.42, 4.5], [5.36, 3.17, 3.0], [3.08, 8.59, 7.34], [10.72, 4.97, 11.47], [5.21, 3.82, 10.03], [10.5, 5.99, 5.21], [6.05, 7.84, 9.9], [11.32, 0.66, 4.02]], "La": [[11.54, 1.46, 11.37], [10.83, 9.83, 0.95], [1.57, 3.6, 3.24], [0.58, 3.0, 6.74], [1.25, 6.92, 1.78], [6.01, 10.08, 1.02], [8.51, 8.5, 7.09], [5.02, 3.01, 6.56], [2.98, 0.3, 5.51], [7.5, 2.05, 0.11], [0.34, 11.03, 8.3], [8.98, 1.05, 6.63], [0.41, 9.08, 5.27], [4.9, 6.32, 1.36], [11.16, 7.47, 9.22], [6.57, 0.39, 4.29], [5.34, 8.58, 4.46], [8.62, 4.64, 8.4], [2.63, 9.72, 10.93], [2.8, 5.98, 9.7], [9.59, 3.54, 2.95], [5.49, 11.3, 8.56]], "O": [[2.1, 4.55, 5.6], [10.46, 10.39, 3.43], [9.76, 7.99, 4.97], [7.23, 9.45, 8.99], [6.88, 7.78, 0.15], [9.5, 11.52, 8.64], [4.51, 7.55, 8.53], [4.71, 4.79, 8.19], [5.65, 4.08, 1.23], [9.42, 8.91, 10.71], [4.48, 8.65, 2.11], [1.47, 9.32, 1.46], [4.4, 10.77, 3.96], [11.08, 4.12, 4.68], [11.47, 1.76, 2.31], [0.28, 4.66, 1.47], [11.03, 7.25, 0.29], [9.85, 3.02, 7.38], [2.82, 7.05, 0.09], [5.07, 4.6, 4.39], [9.14, 5.42, 1.21], [7.18, 3.46, 9.89], [4.97, 9.41, 10.54], [8.94, 5.52, 4.15], [5.21, 5.9, 10.57], [5.15, 2.05, 11.14], [1.47, 10.93, 3.86], [3.14, 3.7, 10.14], [6.85, 4.7, 6.53], [7.03, 9.94, 3.12], [4.15, 7.06, 6.01], [2.67, 8.41, 4.12], [4.84, 2.12, 8.71], [0.77, 1.75, 9.06], [9.11, 8.48, 1.94], [6.55, 1.02, 6.65], [6.86, 7.2, 5.76], [10.09, 6.2, 7.16], [7.14, 6.81, 8.47], [4.6, 9.88, 6.78], [2.71, 1.99, 7.2], [7.3, 3.44, 3.59], [8.13, 10.22, 5.51], [2.86, 5.73, 3.01], [11.22, 0.31, 6.12], [9.44, 0.07, 0.11], [0.44, 5.38, 9.93], [2.31, 1.36, 11.35], [1.63, 7.39, 6.56], [1.93, 8.42, 9.07], [9.41, 1.41, 4.25], [5.98, 1.25, 2.0], [1.89, 10.13, 6.72], [3.78, 11.03, 1.17], [1.24, 1.86, 4.75], [9.92, 3.14, 11.34], [0.51, 6.75, 4.23], [6.93, 11.59, 10.68], [3.18, 11.41, 9.18], [0.38, 10.68, 10.67], [9.35, 6.09, 10.22], [6.35, 6.77, 3.18], [4.78, 1.84, 4.57], [3.44, 2.63, 2.3], [10.76, 9.07, 7.54]]}}, "density": {"method": "The volume that VASP's r²SCAN+rVV10 gave after the learned potential's quench.", "known_error": "It was 4% from the measured density (root mean square) in 45 oxide glasses and dense films.", "g_per_cm3": 7.39}, "thermal_conductivity": {"method": "Calculated by the harmonic theory of Allen and Feldman, in r²SCAN+rVV10 without spin, by our plane-wave PAW DFT code. That relaxed the cell's atoms again at its volume, to 0.003 eV/Å, and found its force constants by perturbation theory, at 500 eV and Γ. They were interpolated to 4×4×4 wavevectors, with the long-ranged forces of the Born charges. A mode's diffusivity sums its couplings to the others by the heat flux, and we gave that sum's delta function a Gaussian's standard deviation of 0.89 meV, which is four spacings of the lower half of the modes. The modes have Bose–Einstein statistics, and the structure is frozen at every temperature. Anharmonicity, the long free paths of sound waves, any electrons' heat and a film's interfaces are left out.", "known_error": "It usually reads low, and it failed its check on films. For about 55 bulk oxide glasses at room temperature, it gave a median 0.8 of the measured value, and 0.65 to 1.1 for eight in ten. About a quarter of those were measured as diffusivities, which we multiplied by our own heat capacities. For 19 oxide and nitride films the median was 0.8 too, but that range was 0.5 to 1.6, and it predicted the changes between one laboratory's films no better than assuming none. In–Zn and In–Ga–Zn oxides read 0.45 to 0.75, and no oxide of Hf or Zr could be checked. Other temperatures are nearly unchecked, and the cold values can be much lower still, as Si₃N₄'s was at 100 K.", "cautions": ["Some of these results are doubtful; see the notes after them."], "at_300_k_w_per_m_k": 0.744, "along_x_y_and_z_at_300_k_w_per_m_k": [0.692, 0.715, 0.824], "by_temperature_w_per_m_k": {"100 K": 0.42, "150 K": 0.552, "200 K": 0.642, "250 K": 0.702, "300 K": 0.744, "400 K": 0.793, "500 K": 0.819, "600 K": 0.834}, "notes_on_the_results": {"cautions": ["In this cell, the Bragg reflections are near or over our limit for a glass, so there may be some crystalline order.", "In this cell, some interpolated modes away from Γ are imaginary, and are left out.", "In this cell, halving or doubling the Gaussian changes the value at 100 K by 17%."]}}, "dielectric_response": {"method": "Perturbation theory in r²SCAN+rVV10 by our DFT code, on a shifted 2×2×2 mesh, with the ions' part from the harmonic modes at Γ. One soft mode can dominate that part in a cell.", "known_error": "These weren't themselves checked against measurements. In 356 oxide cells both constants were a median 2% above those of a method in VASP, whose static constant erred by about 25% against measured oxides. That one was 1.6 to 1.8 times too high for five of nine films with much La or Zr, and only 0.4 to 0.6 of the four highest measured constants, those of Nb₂O₅, SrTa₂O₆, LaLuO₃ and a bismuth borate.", "electronic_dielectric_constant": 4.22, "static_dielectric_constant": 23.5, "mean_born_charges_e": {"Hf": 4.75, "La": 4.14, "O": -2.57}}, "run_times": ["r²SCAN+rVV10 relaxation, perturbation theory with a field and Allen–Feldman sums in our DFT code (103 atoms): 946 s on 16 vCPUs (AMD EPYC)."]}